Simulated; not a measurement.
{"fragment": "Co(tmeda)", "formula": "CoC6H16N2", "abbreviations": {"tmeda": "tetramethylethylenediamine, C6H16N2"}, "face": "CoSi(100)", "about": "Part of a network of reactions for the thermal atomic layer deposition of CoSi on itself. The slab was cut from the crystal at rev-vdW-DF2's lattice (a = 4.419 Å), and is 7.5 Å thick, with its lowest 50% of atoms held and Co and Si outermost. In rev-vdW-DF2 it had the lowest surface energy, by only 1 to 3%, of 29 endings of 6 low-index faces that aren't polar, each in its smallest cell, at chemical potentials midway between those of the film's equilibria with its two neighbouring solids. In rev-vdW-DF2's tests of this slab with Cl, CO and an adatom, a finer k-mesh than the energies' moved an energy of adsorption by up to 0.008 eV (0.5%), a wider cell (where the site was the same) by 0.005 eV (0.3%), and more held layers by 0.01 eV (0.7%), where the percentages are of those energies' mean size. The clean slab has no moment in rev-vdW-DF2, but r²SCAN+rVV10 has a magnetic state that is 20 meV an atom lower, which isn't used.", "method": "Plane-wave PAW DFT. rev-vdW-DF2 made the structures and vibrations, from starts that learned potentials proposed, and r²SCAN+rVV10, optB88-vdW and RPBE are single points on those structures. optB88-vdW is close kin to rev-vdW-DF2, so their agreement shows little, and RPBE has no dispersion, so it binds large fragments too weakly. A star marks what is adsorbed. Each fragment is alone in its cell on a clean face, where a film that grows is crowded and rough. Energies are electronic, with no zero-point energy unless they say so. The slab is Co48Si48, with its lowest 48 atoms held, in a cell of 1.17 nm² by 25 Å, with a dipole correction. Its k-mesh is 2×2 shifted for structures and 3×3 for energies, which are extrapolated from a Gaussian smearing of 0.2 eV. Each energy had a search for lower electronic states. rev-vdW-DF2's also tested for a magnet, and the other methods have spin only where it found one. Free molecules and solids were relaxed in rev-vdW-DF2 too, in cells and meshes of their own, and each method has one cutoff for them and the slab. Atoms count as bonded within 1.22 times the sum of their covalent radii plus 0.1 Å, and hollows of different stacking aren't told apart. Wavenumbers are with the slab held still, so by the reduced mass the stretch of a bond to one of its atoms is too low, by up to about half where that atom is much the lighter.", "search": "The learned potential PET-MAD relaxed 112 starts, which were made by docking it at random sites. It then tried 96 changes to the lowest. Another learned potential relaxed 144 more starts. DFT relaxed 5 of the proposed structures.", "known_errors": ["Against 9 binding energies of H, O and small molecules on Ru, Rh and Ir, derived from measurements, the mean absolute error was 0.33 eV (29% of the mean size) in rev-vdW-DF2, 0.49 (43%) in r²SCAN+rVV10, 0.33 (29%) in optB88-vdW and 0.29 (25%) in RPBE. In rev-vdW-DF2, all of them were too strong. RPBE's error is mostly that of NH₃ and two alkanes, which it binds too weakly or not at all. In rev-vdW-DF2, 7 differences between them of over 0.2 eV (0.61 on average) were 25% off, and 100% had the right sign. So rev-vdW-DF2 missed our pass mark (0.2 eV and 25%, with differences under 50% off and 85% right in sign). Trends between faces are barely tested. No measured case had a halogen, a precursor or a large ligand, or was on Mo or a compound.", "In all 26 whole reactions that were checked against tabulated enthalpies (of metal halides, carbonyls and RuO₄), all four methods put the way from the gaseous precursor to the film too far uphill, by a mean 1.6 to 1.9 eV a molecule (47% to 57% of the mean size). Their spread doesn't show this error, and how it's shared among the steps is unknown.", "A random 75 early fragments were searched again, about three times as hard and from another seed. In rev-vdW-DF2 that found a state over 0.1 eV lower (3% of a mean formation energy) in 6 of them, by at most 0.8 eV. The larger ones among them had had about 50 to 65 starts on PET-MAD, where later ones have 112."], "first_starts_that_became_something_else_on_PET-MAD": {"CoH(CH3N(CH2)CH2CH2N(CH3)CH3)*": 3}, "formation_energy_eV": {"reaction": "Co(solid) + 6 CH4(g) + 2 NH3(g) → Co(tmeda)* + 7 H2(g)", "rev-vdW-DF2": 4.52, "r²SCAN+rVV10": 5.2, "optB88-vdW": 4.37, "RPBE": 7.54, "range": "3.17 eV, 59% of their mean size (0.83 eV without RPBE)", "signs": "agree"}, "in_rev-vdW-DF2": {"bonded": "Co to 2 Co and 2 Si", "bonds_to_the_slab_Å": {"Co1–Si(s)": [2.19, 2.26], "Co1–Co(s)": [2.59, 2.72]}, "own_bonds_Å": {"Co1–N6": 2.05, "C2–N6": 1.49, "N6–C7": 1.48, "N6–C11": 1.48, "C11–C14": 1.51, "Co1–N17": 2.24, "C14–N17": 1.49, "N17–C18": 1.48, "N17–C22": 1.48}, "bader_charge_e": 0.13, "bader_charges_e": {"Co1": 0.01, "C2": 0.28, "N6": -0.93, "C7": 0.27, "C11": 0.3, "C14": 0.31, "N17": -0.93, "C18": 0.28, "C22": 0.29}, "work_function_eV": {"clean": 4.79, "with_it": 2.94}, "d_band_centre_of_the_bonded_atoms_when_clean_eV": -1.2, "largest_move_of_a_slab_atom_Å": 0.17, "wavenumbers_cm-1": "52 60 65 90 121 132 152 170 196 226 233 251 263 278 288 303 355 371 400 432 446 470 477 592 762 784 918 932 973 984 993 1021 1051 1065 1074 1104 1133 1156 1188 1207 1212 1256 1268 1331 1359 1368 1376 1392 1401 1404 1408 1413 1424 1427 1429 1432 1441 1455 1461 2741 2853 2879 2879 2882 2888 2910 2916 2979 2984 2994 3002 3022 3023 3030 3037", "poses_and_their_eV_above_it_on_the_structures_mesh": [["Co to 2 Co and 2 Si", 0.0], ["Co to 2 Co and 2 Si", 0.13]], "structure_Å": "Co1 0.00 0.00 1.34; C2 1.83 -1.00 3.30; H3 1.04 -1.76 3.28; H4 2.61 -1.31 2.58; H5 2.28 -0.94 4.31; N6 1.31 0.32 2.88; C7 2.45 1.22 2.60; H8 3.06 0.80 1.76; H9 3.13 1.27 3.47; H10 2.09 2.22 2.34; C11 0.51 0.95 3.96; H12 0.22 1.95 3.61; H13 1.13 1.06 4.87; C14 -0.70 0.09 4.25; H15 -1.33 0.55 5.03; H16 -0.38 -0.89 4.63; N17 -1.49 -0.12 3.01; C18 -2.45 1.00 2.86; H19 -3.15 1.02 3.72; H20 -3.02 0.86 1.93; H21 -1.91 1.95 2.77; C22 -2.26 -1.37 3.20; H23 -1.59 -2.24 3.16; H24 -3.01 -1.48 2.41; H25 -2.79 -1.34 4.18; Co(s) -1.62 0.07 -0.85; Si(s) 0.54 -0.89 -0.67; Si(s) -0.08 1.80 0.09; Co(s) 2.12 0.65 0.00"}, "run_times": ["a search for a fragment's poses with the learned potential PET-MAD (121 atoms): 1,159 s on 16 vCPUs (AMD EPYC).", "relaxations with a learned potential, and not DFT (121 atoms): 38 s on one shared H100.", "rev-vdW-DF2 relaxation of a slab, 6 runs (96 to 121 atoms): 26 to 1,580 s each on 16 vCPUs (AMD EPYC).", "rev-vdW-DF2 single point on a slab, with a search for lower electronic states, 3 runs (96 to 121 atoms): 18 to 705 s each on 16 vCPUs (AMD EPYC).", "r²SCAN+rVV10 single point on a slab, with a search for lower electronic states, 2 runs (96 to 121 atoms): 173 to 257 s each on 16 vCPUs (AMD EPYC).", "optB88-vdW single point on a slab, with a search for lower electronic states, 2 runs (96 to 121 atoms): 42 to 87 s each on 16 vCPUs (AMD EPYC).", "RPBE single point on a slab, with a search for lower electronic states, 2 runs (96 to 121 atoms): 36 to 68 s each on 16 vCPUs (AMD EPYC).", "rev-vdW-DF2 force constants of an adsorbate by finite differences in the DFT code, 5 runs (121 atoms): 820 to 1,023 s each on 16 vCPUs (AMD EPYC)."]}